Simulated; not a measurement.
{"formula": "NbAuGa2", "space_group": "P4/mmm", "property": "electric field gradients and quadrupole couplings", "method": {"name": "r²SCAN", "program": "dft", "known_error": "These runs use's own PAW data, which differ from the ground state's."}, "notes": ["The gradients are for atoms at rest. Vzz is the tensor's principal value of largest size. A coupling is the size of eQVzz/h, for the isotope's tabulated quadrupole moment Q (Stone, IAEA, INDC(NDS)-0833, 2021).", "Spin–orbit coupling is left out, which can move the gradients at and beside Au. In our tests it moved some heavy elements' by next to nothing, and Bi's in Bi₂Se₃ by over half."], "caution": "Some of these results are doubtful; see the notes after them.", "values": {"sites": {"Nb": {"Vzz_1e21_V_per_m2": -0.66, "asymmetry": 0.0, "isotope": "93Nb", "quadrupole_coupling_size_MHz": 5.13, "highest_NQR_line_MHz": 0.855}, "Au": {"Vzz_1e21_V_per_m2": 25.6, "asymmetry": 0.0, "Vzz_axis": "along c", "isotope": "197Au", "quadrupole_coupling_size_MHz": 338, "highest_NQR_line_MHz": 169}, "Ga": {"Vzz_1e21_V_per_m2": 9.24, "asymmetry": 0.17, "isotope": "69Ga", "quadrupole_coupling_size_MHz": 38.2, "highest_NQR_line_MHz": 19.2}}}, "structure": {"cell": {"a": 4.15, "c": 3.769}, "sites": [["Nb", "1a", 0, 0, 0], ["Au", "1c", 0.5, 0.5, 0], ["Ga", "2e", 0, 0.5, 0.5]], "relaxed_in": "r²SCAN", "starting_structure": "a calculated one from the Alexandria database"}, "ground_state": {"method": "r²SCAN", "program": "dft", "energy_above_hull_meV_per_atom": 20, "magnetic_order": "none"}, "notes_on_the_results": {"notes": ["By Löwdin's projections in the DFT code, Au's d orbitals hold 9.56 electrons, and dxy + dx²−y² − (dxz + dyz)/2 − dz² is −0.04, with z along the axis of Vzz. These counts move charge from anions to cations, so they compare only between sites with like neighbours, and to about 0.03 electron. A positive imbalance makes Vzz more positive, but uneven p orbitals, which aren't counted, often outweigh it.", "The gradient at Au is less sure than the known error says. Those of linear gold(I) were 11 to 38% too small, and those of square-planar gold(III) up to 1.9 mm/s off, most of all where the measured one is near zero.", "At Nb and Ga, a coarser mesh of k-points may change the gradient by up to a quarter, or by 0.04 × 10²¹ V/m² where it is small."]}, "run_times": {"this_property": ["r²SCAN single point with electric field gradients (4 atoms, 15,162 k-points): 2.1 min on 4 vCPUs (Intel Xeon).", "r²SCAN single point with electric field gradients on a coarser k-mesh as a check (4 atoms, 5,880 k-points): 17 s on 4 vCPUs (Intel Xeon).", "r²SCAN single point (4 atoms, 3,072 k-points): 21 s on 4 vCPUs (AMD EPYC).", "Together these used 11 vCPU-minutes."]}}